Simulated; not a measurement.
{"formula": "ScCu9In2", "space_group": "R-3m", "property": "orbital make-up of the electronic states", "method": {"name": "r²SCAN, with Löwdin's projections of the states", "program": "our DFT code", "known_error": "In our tests on 61 crystals, our DFT code and VASP agreed within 0.05 eV on a centre and 1 point on a share nine times in ten, but another choice of orbitals often changes a share by 10 to 60% of itself, and typically moves a centre by 0.1 eV, or by 0.3 for an early metal's d and 0.7 for a metal's p."}, "notes": ["Our DFT code projects the states on free atoms' orbitals, made orthogonal by Löwdin's method, and our own script averages over energy, so counts and shares are approximate.", "A shell's centre is the mean energy of the middle 80% of its filled states, over all its element's atoms, and its marks are the means around their 10% and 90% points. Its count includes its share of the bonds, so a formally empty shell has one too.", "Energies are from the Fermi level, and states are counted down to −12 eV, or −17 for Sc 3d, In 5s and In 5p. A shell may have gaps between its marks, so its centre is a mean and needn't be a level. Weight in a distant band can pull a mark far out, and the centre too.", "Densities of states are of both spins, and are converged to about 5%, except beside narrow peaks and in dips. Those at the Fermi level are averaged over about 0.1 eV, so beside a steep edge they take in its tail.", "The rest of the states lies in shells that aren't named, such as most elements' outer s, or in no orbital, as between the atoms. Most metals' empty p shells aren't projected on, so their neighbours' counts and shares take in part of that weight.", "The d shell of Sc is wide enough to take in part of the neighbours' states, so its weight in the filled states and at the Fermi level can be too high.", "These states are calculated without spin–orbit coupling, which would split In 5p."], "structure": {"cell": {"a": 4.939, "c": 23.996}, "sites": [["Sc", "3a", 0, 0, 0], ["Cu", "3b", 0, 0, 0.5], ["Cu", "6c", 0, 0, 0.3336], ["Cu", "18h", 0.1653, 0.8347, 0.2502], ["In", "6c", 0, 0, 0.1392]], "relaxed_in": "r²SCAN", "starting_structure": "a calculated one from the Alexandria database"}, "values": {"filled_shells": {"Sc 3d": {"electrons_per_atom": 1.8, "centre_eV": -2.25, "lower_mark_eV": -5.2, "upper_mark_eV": -0.2}, "Cu 3d": {"electrons_per_atom": 9.8, "centre_eV": -3.16, "lower_mark_eV": -4.5, "upper_mark_eV": -2.0}, "In 5s": {"electrons_per_atom": 1.2, "centre_eV": -5.89, "lower_mark_eV": -9.3, "upper_mark_eV": -1.2}, "In 5p": {"electrons_per_atom": 2.6, "centre_eV": -3.78, "lower_mark_eV": -7.7, "upper_mark_eV": -0.4}}, "states_at_the_fermi_level_per_eV_per_atom": 0.46, "mean_states_per_eV_per_atom_in_ranges_from_the_fermi_level": {"−1.5 to 0 eV": 0.41, "−0.3 to 0 eV": 0.44, "0 to 0.3 eV": 0.49, "0 to 1.5 eV": 0.36}, "shares_at_the_fermi_level_percent": {"Sc 3d": 23, "Cu 3d": 21, "In 5p": 18, "In 5s": 3, "the rest": 35}, "states_at_the_fermi_level_per_eV_per_atom_of_its_element": {"Sc 3d": 1.28, "Cu 3d": 0.13, "In 5s": 0.075, "In 5p": 0.5}}, "ground_state": {"method": "r²SCAN", "program": "our DFT code", "energy_above_hull_meV_per_atom": 56, "magnetic_order": "none"}, "notes_on_the_results": {"notes": ["Within 1.5 eV of the Fermi level the density of states, per eV and atom and averaged over about 0.1 eV, is highest (0.51) at the upper end of that range. Within 1.5 eV of the Fermi level it is lowest (0.23) at +0.75 eV."]}, "run_times": {"this_property": ["Our DFT code, r²SCAN single point with density of states (12 atoms, 9×9×9 k-mesh, 16×16×16 k-mesh for the density of states): 46 s on 16 vCPUs (AMD EPYC)."]}}